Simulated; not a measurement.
{"formula": "C16H18FN", "space_group": "C2", "property": "Bader charges", "method": {"name": "r²SCAN+rVV10, with Bader's analysis of the density", "program": "our DFT code", "known_error": "In our tests on over 100 crystals, our DFT code's and VASP's mean charges of an element differed by 0.01 e in the median, and by about 0.3 e at most, in perchlorates, where our DFT code's match a calculation with all the electrons."}, "notes": ["Sites are numbered by element in the order of the structure's list, and are given only where an element's atoms differ by 0.05 e or more.", "A Bader charge is not an oxidation state: in a salt it's usually smaller, and in an alloy it also counts how the atoms share the space.", "Our own script averages the atoms' charges, and gives any maximum of the density on a bond between two like atoms of a non-metal or metalloid to those atoms.", "The remaining notes are on the crystal's structure and ground state.", "In a crystal of molecules, the gap in r²SCAN+rVV10 was typically 35 to 45% narrower than by G₀W₀ in our tests."], "values": {"mean_charges_e": {"C": 0.09, "H": 0.03, "N": -1.29, "F": -0.7}, "charges_of_unlike_sites_e": {"C1": -0.02, "C2": -0.03, "C3": -0.04, "C4": -0.01, "C5": -0.03, "C6": 0.0, "C7": 0.46, "C8": -0.08, "C9": 0.0, "C10": -0.03, "C11": 0.02, "C12": 0.0, "C13": 0.06, "C14": 0.69, "C15": -0.01, "C16": 0.47, "H1": 0.01, "H2": 0.05, "H3": 0.0, "H4": 0.07, "H5": 0.01, "H6": 0.02, "H7": 0.03, "H8": 0.07, "H9": 0.0, "H10": 0.02, "H11": 0.07, "H12": 0.0, "H13": 0.0, "H14": 0.0, "H15": -0.01, "H16": 0.07, "H17": 0.07, "H18": 0.05}, "mean_basin_volumes_Å3": {"C": 9.6, "H": 6.8, "N": 16.6, "F": 15.4}}, "structure": {"cell": {"a": 10.491, "b": 6.708, "c": 18.106, "beta": 99.84}, "sites": [["C", "4c", 0.0741, 0.0058, 0.3073], ["C", "4c", 0.1025, 0.6944, 0.9158], ["C", "4c", 0.132, 0.8482, 0.8703], ["C", "4c", 0.1264, 0.7866, 0.4449], ["C", "4c", 0.1519, 0.2731, 0.5837], ["C", "4c", 0.1459, 0.8035, 0.3055], ["C", "4c", 0.1479, 0.2433, 0.1081], ["C", "4c", 0.1844, 0.5, 0.7364], ["C", "4c", 0.1748, 0.0903, 0.0623], ["C", "4c", 0.1987, 0.5652, 0.9498], ["C", "4c", 0.1913, 0.0727, 0.3659], ["C", "4c", 0.2023, 0.6444, 0.676], ["C", "4c", 0.2118, 0.8485, 0.3887], ["C", "4c", 0.2352, 0.187, 0.8006], ["C", "4c", 0.2438, 0.8319, 0.2545], ["C", "4c", 0.2413, 0.3775, 0.143], ["H", "4c", -0.0152, 0.9936, 0.3299], ["H", "4c", 0.0029, 0.6714, 0.9228], ["H", "4c", 0.0296, 0.8505, 0.4326], ["H", "4c", 0.0558, 0.9439, 0.8422], ["H", "4c", 0.0562, 0.0913, 0.2552], ["H", "4c", 0.0841, 0.3105, 0.621], ["H", "4c", 0.0912, 0.6654, 0.2939], ["H", "4c", 0.098, -0.0083, 0.0371], ["H", "4c", 0.1145, 0.335, 0.5284], ["H", "4c", 0.1102, 0.663, 0.6376], ["H", "4c", 0.1122, 0.5293, 0.7715], ["H", "4c", 0.1169, 0.6241, 0.4465], ["H", "4c", 0.1523, 0.1107, 0.5778], ["H", "4c", 0.1698, 0.8357, 0.5012], ["H", "4c", 0.1748, 0.1777, 0.4095], ["H", "4c", 0.1759, 0.4426, 0.9842], ["H", "4c", 0.165, 0.2289, 0.8363], ["H", "4c", 0.2268, 0.792, 0.7007], ["N", "4c", 0.2055, 0.5181, 0.192], ["F", "4c", 0.0248, 0.267, 0.1192]], "relaxed_in": "r²SCAN+rVV10", "starting_structure": "a measured one from the Crystallography Open Database"}, "ground_state": {"method": "r²SCAN+rVV10", "program": "our DFT code", "energy_above_hull_meV_per_atom": 211, "magnetic_order": "none"}, "notes_on_the_results": {"notes": ["The remaining notes are on the crystal's structure and ground state.", "Its volume ends 6% smaller than in the measured structure from which it began. The calculation leaves out thermal and zero-point expansion."]}, "run_times": {"this_property": ["Our DFT code, r²SCAN+rVV10 single point with Bader charges (72 atoms, 64 k-points): 51 s on 16 vCPUs (Intel Xeon)."]}}